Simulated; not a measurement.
{"formula": "C12H18O2S", "space_group": "C2", "property": "orbital make-up of the electronic states", "method": {"name": "r²SCAN+rVV10, with Löwdin's projections of the states", "program": "our DFT code", "known_error": "In our tests on 61 crystals, our DFT code and VASP agreed within 0.05 eV on a centre and 1 point on a share nine times in ten, but another choice of orbitals often changes a share by 10 to 60% of itself, and typically moves a centre by 0.1 eV, or by 0.3 for an early metal's d and 0.7 for a metal's p."}, "notes": ["Our DFT code projects the states on free atoms' orbitals, made orthogonal by Löwdin's method, and our own script averages over energy, so counts and shares are approximate.", "A shell's centre is the mean energy of the middle 80% of its filled states, over all its element's atoms, and its marks are the means around their 10% and 90% points. Its count includes its share of the bonds, so a formally empty shell has one too.", "Energies are from the valence-band top, and states are counted down to −12 eV. A shell may have gaps between its marks, so its centre is a mean and needn't be a level. Weight in a distant band can pull a mark far out, and the centre too.", "The shares of the highest filled and the lowest empty state are means over any states that are degenerate with them. Those within 0.3 eV can differ, since a flatter band nearby can outweigh that state.", "The rest of the states lies in shells that aren't named, such as most elements' outer s, or in no orbital, as between the atoms.", "The remaining notes are on the crystal's structure and ground state.", "In a crystal of molecules, the gap in r²SCAN+rVV10 was typically 35 to 45% narrower than by G₀W₀ in our tests."], "caution": "Some of these results are doubtful; see the notes after them.", "values": {"filled_shells": {"C 2p": {"electrons_per_atom": 3.0, "centre_eV": -4.48, "lower_mark_eV": -8.6, "upper_mark_eV": -1.3}, "H 1s": {"electrons_per_atom": 0.7, "centre_eV": -5.15, "lower_mark_eV": -10.4, "upper_mark_eV": -2.4}, "O 2p": {"electrons_per_atom": 4.8, "centre_eV": -3.01, "lower_mark_eV": -7.3, "upper_mark_eV": -0.3}, "S 3p": {"electrons_per_atom": 2.8, "centre_eV": -4.48, "lower_mark_eV": -8.0, "upper_mark_eV": -0.3}}, "shares_within_0.3_eV_of_the_valence_band_top_percent": {"O 2p": 52, "C 2p": 19, "S 3p": 18, "H 1s": 3, "the rest": 8}, "shares_within_0.3_eV_of_the_conduction_band_bottom_percent": {"C 2p": 73, "S 3p": 9, "H 1s": 4, "O 2p": 4, "the rest": 10}, "shares_of_the_highest_filled_state_percent": {"O 2p": 52, "C 2p": 20, "S 3p": 17, "H 1s": 3, "the rest": 8}, "shares_of_the_lowest_empty_state_percent": {"C 2p": 72, "S 3p": 8, "H 1s": 5, "O 2p": 4, "the rest": 11}}, "structure": {"cell": {"a": 22.998, "b": 5.913, "c": 9.489, "beta": 114.83}, "sites": [["C", "4c", 0.0082, 0, 0.2771], ["C", "4c", 0.0265, 0.5947, 0.2376], ["C", "4c", 0.0583, 0.8131, 0.3193], ["C", "4c", 0.1068, 0.3847, 0.628], ["C", "4c", 0.1139, 0.8788, 0.2777], ["C", "4c", 0.1377, 0.4745, 0.7905], ["C", "4c", 0.1377, 0.3453, 0.914], ["C", "4c", 0.1663, 0.6881, 0.822], ["C", "4c", 0.1649, 0.4251, 0.0653], ["C", "4c", 0.169, 0.7112, 0.3504], ["C", "4c", 0.1934, 0.7714, 0.973], ["C", "4c", 0.1921, 0.6403, 0.0934], ["H", "4c", -0.01, 0.541, 0.2754], ["H", "4c", 0.0088, 0.0457, 0.8457], ["H", "4c", 0.002, 0.6231, 0.1123], ["H", "4c", 0.033, 0.9412, 0.7039], ["H", "4c", 0.027, 0.1522, 0.3454], ["H", "4c", 0.0574, 0.4457, 0.5687], ["H", "4c", 0.0599, 0.4546, 0.2575], ["H", "4c", 0.0785, 0.7878, 0.4457], ["H", "4c", 0.1054, 0.2004, 0.6267], ["H", "4c", 0.0958, 0.8741, 0.1504], ["H", "4c", 0.1162, 0.1784, 0.8906], ["H", "4c", 0.1321, 0.4394, 0.5593], ["H", "4c", 0.1539, 0.5348, 0.3281], ["H", "4c", 0.1647, 0.1025, 0.4335], ["H", "4c", 0.169, 0.7894, 0.7295], ["H", "4c", 0.1654, 0.3195, 0.1595], ["H", "4c", 0.1934, 0.7394, 0.4758], ["H", "4c", 0.2165, 0.9358, -0.0023], ["O", "4c", 0.1358, 0.1034, 0.3222], ["O", "4c", 0.2194, 0.0648, 0.6241], ["S", "4c", 0.2324, 0.7456, 0.2865]], "relaxed_in": "r²SCAN+rVV10", "starting_structure": "a measured one from the Crystallography Open Database"}, "ground_state": {"method": "r²SCAN+rVV10", "program": "our DFT code", "energy_above_hull_meV_per_atom": 137, "magnetic_order": "none"}, "notes_on_the_results": {"notes": ["What a shell has below the lowest energy that is counted, as in the 2s bands of N, O and F, is left out, so its count can be short. That limit may run through a band here, so the marks and centres of H 1s may depend on it.", "The remaining notes are on the crystal's structure and ground state.", "Its volume ends 6% smaller than in the measured structure from which it began. The calculation leaves out thermal and zero-point expansion."]}, "run_times": {"this_property": ["Our DFT code, r²SCAN+rVV10 single point with density of states (66 atoms, 75 k-points, 700-point k-mesh for the density of states): 3.0 min on 16 vCPUs (AMD EPYC)."]}}